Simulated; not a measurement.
{"material": "amorphous SiO₂/largely crystalline HfO₂ with an oxide layer of 50% P and 50% Tc", "family": "dipole layers between amorphous silica and largely crystalline hafnia", "design": {"dopant": "P", "codopant": "Tc", "share": 50}, "added_cations_1e14_per_cm2": {"P": 3.63, "Tc": 3.63}, "method": "Learned potentials made this structure. NEP89 quenched the two films, and PET-MAD relaxed them, and then, with every mass set to 25 u, melted the middle of the stack at 5000 K, held it at 3200 K for 4.5 ps, cooled it to 1400 K in 9 ps and then to 100 K, and relaxed it. r²SCAN at 500 eV (PAW, Γ point, dipole correction) then relaxed it for up to 12 steps, towards 0.12 eV/Å. Atoms tagged 0 stayed where the potentials put them, and those tagged 2 moved as one body. The undoped stacks' and crystalline oxides' values were calculated beforehand in the DFT code, with the same PAW files. A threshold shift is the vacuum step of a blank, which is the same stack with a layer of HfO₂, less this stack's. In trials with P alone, no chain of bonds joined the silica to the hafnia in 3 of 16 cells. The shift of such a cell is that of two separate faces with the oxide between them, and not of a bonded gate stack. In trials with Tc alone, no chain of bonds joined the silica to the hafnia in 8 of 11 cells. The shift of such a cell is that of two separate faces with the oxide between them, and not of a bonded gate stack.", "check_against_measurements": "This method missed its check: for six elements, differences between mean shifts were 0.32 V off, where 0.25 was allowed and predicting no change gives 0.44. That supports a large change's direction, and not its size. The other quantities are unchecked. No measured shift was compared for P. No measured shift was compared for Tc.", "limits": "There is no silicon channel, gate metal or fixed charge, and the layer was put at the interface by hand. The potentials have no explicit long-range electrostatics. PET-MAD's energies favour large dipoles more than r²SCAN's do, so it probably exaggerates differences between layers. The slab's free faces can set its gap. The melt's height is fixed by an assumed volume for each oxide, which the added thickness mostly repeats.", "note": "This is one small glass. Its step scatters from glass to glass by 0.6 to 1.2 V, depending on the layer, so only the mean of many is a prediction. A state's shares are as the DFT code divides it among the atoms, and another division would give other shares.", "zero_of_the_shifts": "The blank only adds HfO₂ to HfO₂, which should shift nothing, yet its vacuum step lies 0.26 ± 0.05 V from that of the stack with no layer, for an unknown cause. So the zero of these shifts is unsure by about that much, and those from the blank were mostly more negative than the measured ones.", "r2SCAN": {"vacuum_step_hafnia_less_silica_eV": -1.753, "slab_gap_eV": 0.63, "highest_filled_state_shares": {"O": 0.95, "Si": 0.0, "Hf": 0.05, "Tc": 0.0, "P": 0.0}, "lowest_empty_state_shares": {"O": 0.47, "Si": 0.0, "Hf": 0.03, "Tc": 0.5, "P": 0.0}, "threshold_shift_V": 0.663, "largest_force_left_eV_per_angstrom": 0.318, "dopants": {"P": {"effective_coordination_number": 3.89, "oxygen_bond_angstrom": 1.538, "share_of_its_oxygens_on_Si": 0.0, "share_of_its_oxygens_on_Hf": 0.75}, "Tc": {"effective_coordination_number": 3.86, "oxygen_bond_angstrom": 1.729, "share_of_its_oxygens_on_Si": 0.0, "share_of_its_oxygens_on_Hf": 0.35}}, "Si_O_Si_bridges": 48, "oxygens_on_one_Si": 0, "O_O_bonds": 0}, "structure_from_the_learned_potentials": {"cell_angstrom": [10.5, 10.5, 32.0], "elements": "O O O Si O O Si Si O O O O O O Si O O Si Si O O O Si O O Si Si Si Si O O O Si Si O O O O O O O O O Si O Si O O O O O O Si Si Si O Si O Si O Si O O Si O Si Si O O O O O O O Hf Hf O O O Hf O O O Hf O Hf Hf O O O O Hf O Hf O O Hf O Hf O Hf O O Hf O Hf O O O O O O Hf O O O O Hf Hf Hf O O O O O Hf O Hf O O O Hf Hf Hf O O Hf O Hf O O O O O O Tc O O P O O P O O P O P O O O O O O Tc O O Tc O O O O Tc O O O O", "tags": "01010100010011000111100111110000001010000111001100110011100000001111001121211112211112222111111121111222212212222111221122211112121121122122112111111111111111111111111111111111", "positions_angstrom": [[1.491, 1.993, 9.029], [2.275, 4.136, 10.434], [9.067, 2.102, 5.524], [4.626, 9.283, 11.948], [9.126, 8.83, 7.681], [2.655, 5.702, 12.466], [10.117, 4.784, 8.405], [3.852, 3.66, 6.692], [1.049, 8.034, 7.748], [4.697, 8.829, 10.39], [8.272, 7.332, 5.681], [5.706, 0.946, 8.25], [7.378, 2.149, 9.954], [0.366, 10.103, 9.27], [5.2, 6.271, 7.307], [8.322, 10.027, 5.486], [3.523, 3.583, 8.253], [0.713, 0.97, 10.039], [2.108, 4.214, 12.045], [0.522, 4.217, 12.387], [8.808, 8.815, 11.924], [2.605, 4.09, 5.78], [10.39, 8.672, 8.684], [1.691, 0.717, 11.321], [9.253, 6.183, 11.944], [8.436, 2.069, 11.194], [7.575, 9.841, 11.609], [9.698, 4.665, 11.569], [1.323, 4.971, 6.155], [8.034, 4.657, 5.877], [4.728, 7.453, 6.301], [4.507, 6.543, 8.754], [7.152, 0.854, 9.002], [3.943, 8.838, 6.597], [2.592, 7.358, 10.324], [4.949, 4.838, 6.603], [10.031, 4.685, 9.982], [9.481, 3.463, 7.701], [6.614, 1.457, 5.805], [8.233, 0.871, 7.783], [0.058, 4.29, 5.415], [7.352, 10.049, 9.98], [9.818, 9.67, 19.002], [3.827, 7.878, 9.41], [1.112, 4.947, 7.783], [1.286, 8.006, 6.135], [9.875, 1.667, 10.577], [3.757, 1.994, 10.348], [4.82, 10.1, 6.17], [6.773, 6.34, 7.568], [8.559, 3.541, 11.866], [10.061, 7.709, 9.929], [9.26, 3.594, 6.084], [5.319, 1.043, 6.66], [2.758, 2.934, 9.469], [3.57, 8.21, 12.623], [3.096, 1.445, 11.735], [9.29, 6.03, 7.766], [9.034, 8.709, 6.057], [0.013, 8.662, 5.407], [8.076, 6.075, 6.684], [2.578, 8.879, 5.747], [1.52, 6.485, 5.658], [8.101, 0.973, 6.16], [6.215, 9.287, 12.327], [2.411, 7.246, 11.951], [9.875, 7.642, 11.541], [0.866, 7.73, 12.232], [3.565, 8.89, 8.176], [4.25, 2.17, 6.264], [4.073, 0.288, 12.312], [7.93, 0.846, 12.147], [6.76, 5.357, 25.886], [5.558, 6.906, 19.093], [4.047, 5.594, 25.986], [1.682, 7.451, 17.108], [1.13, 10.295, 22.375], [7.564, 1.875, 19.741], [6.648, 10.474, 22.425], [4.164, 1.691, 26.026], [8.071, 0.242, 26.028], [1.37, 8.917, 20.396], [5.91, 3.964, 19.123], [2.672, 8.776, 22.193], [4.38, 5.037, 20.921], [6.829, 7.284, 25.2], [1.265, 3.55, 24.417], [5.126, 7.307, 26.419], [10.345, 3.474, 26.006], [3.091, 2.232, 20.422], [3.279, 7.221, 23.337], [0.533, 6.836, 20.718], [2.095, 5.631, 19.962], [4.68, 8.883, 19.376], [8.058, 1.455, 23.739], [6.68, 9.785, 14.961], [9.422, 9.064, 25.821], [9.076, 7.622, 21.014], [4.721, 6.339, 22.276], [6.577, 7.081, 22.031], [7.65, 8.818, 22.078], [7.888, 8.042, 26.593], [8.174, 6.167, 24.055], [9.038, 5.094, 25.58], [5.555, 1.94, 24.593], [1.624, 3.733, 20.567], [2.578, 2.1, 24.944], [4.758, 5.381, 24.171], [3.974, 7.823, 20.957], [2.193, 5.006, 25.423], [2.842, 10.483, 26.185], [8.347, 8.997, 24.111], [6.249, 3.862, 24.438], [0.646, 1.324, 20.206], [3.272, 9.787, 23.818], [1.852, 3.732, 22.532], [10.121, 6.754, 26.066], [4.037, 8.92, 25.656], [7.405, 7.011, 19.726], [3.988, 5.638, 19.035], [4.495, 3.641, 26.5], [5.355, 0.001, 26.146], [7.882, 3.281, 25.484], [9.092, 10.381, 21.465], [1.515, 5.586, 16.67], [8.71, 4.881, 22.107], [6.869, 3.88, 22.616], [9.249, 1.786, 25.363], [3.35, 3.787, 18.142], [0.07, 0.336, 25.973], [3.257, 3.574, 15.728], [7.402, 1.906, 21.883], [6.691, 0.101, 24.52], [1.453, 3.555, 16.947], [8.362, 7.796, 18.094], [2.741, 7.334, 25.882], [1.551, 0.204, 24.452], [7.88, 5.25, 20.361], [1.157, 6.811, 24.674], [5.662, 8.755, 24.253], [0.239, 1.787, 23.953], [10.369, 5.111, 23.959], [0.699, 8.78, 24.789], [1.039, 7.434, 22.529], [2.372, 9.195, 16.134], [5.891, 10.263, 16.342], [0.764, 3.439, 18.733], [10.22, 0.851, 13.938], [9.747, 8.432, 18.103], [7.928, 2.119, 14.783], [4.79, 5.292, 16.987], [2.835, 10.482, 16.842], [10.381, 8.558, 16.731], [4.21, 0.365, 15.969], [4.263, 3.872, 16.818], [3.325, 10.097, 18.231], [4.358, 1.387, 20.487], [6.634, 8.936, 20.196], [0.246, 7.323, 18.684], [6.902, 0.813, 17.226], [5.114, 1.265, 19.13], [10.465, 5.027, 21.111], [9.409, 0.663, 16.558], [9.501, 1.682, 15.219], [2.798, 2.82, 12.62], [5.329, 2.005, 21.49], [0.207, 10.316, 20.737], [3.985, 10.38, 20.837], [3.214, 7.462, 18.353], [1.982, 1.211, 16.781], [9.059, 2.998, 21.797], [6.672, 2.631, 18.43], [7.919, 3.27, 17.522], [5.358, 2.794, 16.88], [10.485, 3.138, 15.638], [5.641, 8.893, 17.346]]}, "structure_after_r2SCAN": {"cell_angstrom": [10.5, 10.5, 32.0], "elements": "O O O Si O O Si Si O O O O O O Si O O Si Si O O O Si O O Si Si Si Si O O O Si Si O O O O O O O O O Si O Si O O O O O O Si Si Si O Si O Si O Si O O Si O Si Si O O O O O O O Hf Hf O O O Hf O O O Hf O Hf Hf O O O O Hf O Hf O O Hf O Hf O Hf O O Hf O Hf O O O O O O Hf O O O O Hf Hf Hf O O O O O Hf O Hf O O O Hf Hf Hf O O Hf O Hf O O O O O O Tc O O P O O P O O P O P O O O O O O Tc O O Tc O O O O Tc O O O O", "tags": "01010100010011000111100111110000001010000111001100110011100000001111001121211112211112222111111121111222212212222111221122211112121121122122112111111111111111111111111111111111", "positions_angstrom": [[1.491, 1.993, 9.029], [2.264, 4.142, 10.427], [9.067, 2.102, 5.524], [4.625, 9.297, 11.952], [9.126, 8.83, 7.681], [2.66, 5.719, 12.456], [10.117, 4.784, 8.405], [3.852, 3.66, 6.692], [1.049, 8.034, 7.748], [4.711, 8.823, 10.402], [8.272, 7.332, 5.681], [5.706, 0.946, 8.25], [7.376, 2.146, 9.961], [0.37, 10.099, 9.277], [5.2, 6.271, 7.307], [8.322, 10.027, 5.486], [3.523, 3.583, 8.253], [0.714, 0.97, 10.036], [2.11, 4.231, 12.033], [0.526, 4.251, 12.392], [8.807, 8.824, 11.94], [2.605, 4.09, 5.78], [10.39, 8.672, 8.684], [1.698, 0.724, 11.314], [9.252, 6.191, 11.943], [8.443, 2.074, 11.192], [7.576, 9.858, 11.628], [9.697, 4.675, 11.566], [1.323, 4.971, 6.155], [8.034, 4.657, 5.877], [4.728, 7.453, 6.301], [4.507, 6.543, 8.754], [7.152, 0.854, 9.002], [3.943, 8.838, 6.597], [2.596, 7.376, 10.323], [4.949, 4.838, 6.603], [10.036, 4.685, 9.983], [9.481, 3.463, 7.701], [6.614, 1.457, 5.805], [8.233, 0.871, 7.783], [0.058, 4.29, 5.415], [7.349, 10.06, 10.001], [10.489, 10.1, 19.148], [3.836, 7.882, 9.408], [1.112, 4.947, 7.783], [1.286, 8.006, 6.135], [9.876, 1.668, 10.573], [3.755, 2.009, 10.35], [4.82, 10.1, 6.17], [6.773, 6.34, 7.568], [8.562, 3.548, 11.86], [10.054, 7.718, 9.935], [9.26, 3.594, 6.084], [5.319, 1.043, 6.66], [2.754, 2.938, 9.464], [3.561, 8.227, 12.63], [3.096, 1.459, 11.733], [9.29, 6.03, 7.766], [9.034, 8.709, 6.057], [0.013, 8.662, 5.407], [8.076, 6.075, 6.684], [2.578, 8.879, 5.747], [1.52, 6.485, 5.658], [8.101, 0.973, 6.16], [6.211, 9.32, 12.366], [2.411, 7.26, 11.941], [9.869, 7.65, 11.541], [0.865, 7.738, 12.232], [3.565, 8.89, 8.176], [4.25, 2.17, 6.264], [4.073, 0.302, 12.312], [7.956, 0.858, 12.173], [7.42, 5.742, 26.064], [6.21, 7.306, 19.334], [4.708, 5.979, 26.163], [2.338, 7.932, 17.256], [1.75, 10.697, 22.513], [8.252, 2.213, 19.929], [7.285, 10.874, 22.608], [4.824, 2.076, 26.203], [8.732, 0.627, 26.205], [2.028, 9.312, 20.536], [6.747, 4.433, 19.389], [3.291, 9.098, 22.358], [4.733, 5.359, 21.03], [7.489, 7.669, 25.377], [1.926, 3.935, 24.594], [5.786, 7.692, 26.596], [11.005, 3.859, 26.183], [3.754, 2.592, 20.621], [3.903, 7.526, 23.462], [1.106, 7.249, 20.866], [2.717, 6.299, 20.034], [5.369, 9.344, 19.582], [8.721, 1.835, 23.92], [7.294, 10.258, 15.114], [10.082, 9.449, 25.998], [9.708, 8.135, 21.173], [5.326, 6.637, 22.397], [7.172, 7.441, 22.148], [8.242, 9.198, 22.273], [8.548, 8.427, 26.77], [8.835, 6.552, 24.232], [9.698, 5.478, 25.757], [6.215, 2.325, 24.77], [2.618, 4.356, 20.798], [3.238, 2.485, 25.121], [5.418, 5.766, 24.348], [4.65, 8.231, 21.143], [2.854, 5.391, 25.6], [3.502, 10.868, 26.362], [9.007, 9.382, 24.288], [6.91, 4.247, 24.615], [1.266, 1.646, 20.322], [3.891, 10.107, 23.977], [2.63, 4.189, 22.76], [10.781, 7.138, 26.243], [4.697, 9.305, 25.833], [8.07, 7.408, 19.929], [4.588, 6.198, 19.089], [5.155, 4.026, 26.678], [6.016, 0.386, 26.323], [8.543, 3.666, 25.662], [9.718, 10.835, 21.622], [2.332, 6.046, 16.939], [9.482, 5.196, 22.329], [7.566, 4.277, 22.8], [9.909, 2.17, 25.54], [4.144, 4.229, 18.371], [0.73, 0.721, 26.15], [4.009, 3.987, 15.96], [8.076, 2.289, 22.059], [7.352, 0.486, 24.697], [2.221, 3.96, 17.209], [9.001, 8.23, 18.287], [3.401, 7.719, 26.059], [2.211, 0.589, 24.63], [8.708, 5.708, 20.573], [1.817, 7.196, 24.851], [6.322, 9.14, 24.43], [0.904, 2.166, 24.121], [11.011, 5.465, 24.12], [1.359, 9.165, 24.966], [1.652, 7.834, 22.69], [3.006, 9.741, 16.356], [6.55, 10.719, 16.522], [1.626, 3.898, 19.034], [10.774, 1.623, 13.882], [10.382, 8.858, 18.239], [8.595, 2.873, 14.988], [5.484, 5.78, 17.151], [3.508, 10.988, 17.085], [10.987, 8.988, 16.862], [4.885, 0.857, 16.197], [5.018, 4.332, 17.027], [4.017, 10.597, 18.454], [5.062, 1.822, 20.639], [7.302, 9.357, 20.371], [0.891, 7.774, 18.817], [7.594, 1.264, 17.362], [5.794, 1.768, 19.265], [11.256, 5.418, 21.357], [10.03, 1.064, 16.461], [10.141, 2.282, 15.3], [2.805, 2.842, 12.616], [6.019, 2.449, 21.65], [0.832, 10.677, 20.918], [4.733, 10.81, 20.993], [3.913, 8.022, 18.445], [2.676, 1.733, 17.042], [9.749, 3.336, 21.958], [7.42, 3.084, 18.648], [8.719, 3.655, 17.761], [6.165, 3.315, 17.071], [11.216, 3.609, 15.919], [6.313, 9.351, 17.528]]}, "run_times": ["melt and quench of 2 cells with the learned potential PET-MAD, 64 runs (176 atoms): 3,109 to 8,227 s each on 4 vCPUs (AMD EPYC, Intel Xeon).", "r²SCAN relaxation, 126 runs (176 atoms): 161 to 2,006 s each on 16 vCPUs (AMD EPYC, Intel Xeon).", "HSE06 single point, 3 runs (176 atoms): 823 to 1,023 s each on 16 vCPUs (AMD EPYC)."]}